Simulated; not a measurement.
{"formula": "K3PuSi2O7", "space_group": "Cmcm", "property": "refractive index and optical absorption", "method": {"name": "r²SCAN by independent particles, moved to HSE06's gap, without excitons, local fields, phonons or spin–orbit coupling", "program": "dft", "known_error": "We have no test on magnets, and in our tests on 54 other crystals with direct gaps over 1.2 eV, it missed the refractive index measured below the gap by 3% on average."}, "notes": ["Spin–orbit coupling, which is left out, splits a partly filled f shell, and may change the gap and this spectrum markedly.", "The onsets share the error of HSE06's gap. We have no test on such magnets, and in our tests on four magnetic dioxides of actinides HSE06 missed the measured gap by 0.3 eV on average.", "The remaining notes are on the crystal's structure and ground state.", "A partly filled 5f shell has several states in r²SCAN, and a calculation can end in one that is up to 0.1 eV per atom above the lowest, with another gap and another ranking of the magnetic orders. An order of the 5f electrons can distort a crystal far more here than it really does: in our tests it strained a cubic one by 3.5%.", "r²SCAN puts the filled 5f levels of plutonium too high and the empty ones too low, so the real gap may be much wider than r²SCAN's, as it was by 1.5 to 2 eV in our tests of three dioxides.", "With spin–orbit coupling a gap in r²SCAN is usually too narrow, so it needn't be nearer the real one than the gap without.", "r²SCAN can choose the wrong magnetic order, or give one to a crystal that really has none."], "caution": "Some of these results are doubtful; see the notes after them.", "values": {"refractive_index_at_long_wavelengths": 1.63, "electronic_permittivity": 2.66, "refractive_index_at_589_nm": 1.65, "birefringence_at_long_wavelengths": 0.002, "birefringence_at_589_nm": 0.003, "abbe_number": 40, "onset_of_direct_absorption_at_1_per_μm_eV": 3.18, "onset_above_band_gap_eV": 0.37, "onset_of_direct_absorption_at_10_per_μm_eV": 5.41, "direct_absorption_at_589_nm_per_μm": 0, "efficiency_of_an_ideal_solar_cell_0.5_μm_thick_by_direct_absorption_percent": 1.7}, "structure": {"cell": {"a": 5.856, "b": 10.134, "c": 14.24}, "sites": [["K", "4c", 0, 0.0259, 0.25], ["K", "8f", 0, 0.3248, 0.593], ["Pu", "4a", 0, 0, 0], ["Si", "8f", 0, 0.343, 0.1361], ["O", "4c", 0, 0.3085, 0.25], ["O", "8f", 0, 0.2008, 0.0832], ["O", "16h", 0.2276, 0.4264, 0.1097]], "relaxed_in": "r²SCAN", "starting_structure": "a guess, made by putting other elements into another crystal's structure, and relaxing or resizing it with learned potentials"}, "ground_state": {"method": "r²SCAN", "program": "dft", "energy_above_hull_meV_per_atom": 0, "magnetic_order": "ferromagnetic", "kind_of_order_is_decided_in_this_method": false}, "notes_on_the_results": {"notes": ["Every transition is moved up by 1.68 eV, which makes the least direct gap 2.82 eV, as in HSE06. That is also its band gap.", "The transition across r²SCAN's least direct gap, at Γ, is forbidden or nearly so: its Kane energy 2|p|²/m is under 0.01 eV. No transition at that point up to 3.0 eV higher has a mean Kane energy of 1 eV.", "Direct absorption that is under 1 per μm, but can still matter in a thick piece, begins at the least direct gap of 2.82 eV.", "Some polarisation reaches 1 per μm at 3.17 eV, and each has done so by 3.45 eV. But they don't all reach it at once until 5.07 eV. By axis, it is first reached at 3.17 eV along a, 3.44 eV along b and 3.36 eV along c.", "Up to 10 eV, the mean ε₂, smoothed by 0.1 eV, has a peak of 0.80 at 5.6 eV.", "Sunlight (AM1.5G) offers 3.0 mA/cm² above the band gap of 2.82 eV, of which a film 500 nm thick on a mirror, with no reflection at its front, absorbs 0.7. With only the radiative loss of a perfect absorber with that gap, a film's efficiency would be 1.7%. That is as uncertain as the absorption near the edge.", "The shift exceeds the gap that it corrects, so the strength of the absorption near the edge is uncertain. Where that absorption is strong, the index is uncertain too, even at long wavelengths. In a magnet one shift for all transitions is crude, and those within an ion's own shell, which colour many such crystals, are missing. With Pu, spin–orbit coupling could lower the edge by anything from almost nothing to about 1.2 eV, and no value from this spectrum is corrected for that. If p, d or f levels of Pu form a band edge, spin–orbit coupling mixes them, which can brighten a weak or forbidden transition, though not one that parity forbids, and can shrink the spread between polarisations. r²SCAN misplaces the f levels of Pu, so the transitions from or to them are unreliable.", "The remaining notes are on the crystal's structure and ground state.", "The crystal's relaxation began in space group P6_3/mmc with 26 atoms in the primitive cell, and didn't keep that symmetry.", "The ground state's moments on plutonium are the spins alone, without the orbital moments that spin–orbit coupling brings. The real moments on plutonium, and their order, may be quite different, or they may vanish.", "The magnetic order is undecided, since the lowest states are too close to rank with confidence."]}, "run_times": {"this_property": ["HSE06 single point with band energies, 2 runs (26 atoms, 24 k-points, bands at 3 k-points, spin-polarised): 9.7 to 14 min each on 16 vCPUs (Intel Xeon).", "PBEsol+U single point, 2 runs (26 atoms, 9 k-points, spin-polarised): 31 to 56 s each on 4 vCPUs (Intel Xeon).", "PBEsol+U search for the lowest filling of the orbitals (26 atoms, 9 k-points, spin-polarised, light settings): 2.5 min on 4 vCPUs (Intel Xeon).", "r²SCAN single point with independent-particle optics, 2 runs (26 atoms, 96 k-points, spin-polarised): 2.1 min (1 k-point for the optics, 59 empty bands) and 7.0 min (111 empty bands, k·p interpolation between the k-points) on 16 vCPUs.", "Together these used 9.0 vCPU-hours."]}}